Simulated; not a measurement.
{"title": "On CuCl₂(001), one Cu atom takes 1 py", "sort": "ligand addition", "process": "A model of a step in thermal atomic layer etching. Materials and reagents are varied systematically, so this pair needn't be a known or workable etch.", "surface": "CuCl₂(001). The reacting atom is one of the top Cu atoms, chosen for its low coordination. It starts with 4 Cl as neighbours, of which no Cl is terminal.", "notation": "Each energy is that of its equation's right side less the left, so it's negative where energy is released. What isn't in square brackets is a gas. py is pyridine.", "series": [{"series": "On chlorides, heavier halides and chlorinated surfaces, a metal atom takes 1 py", "what_changes": "the surface", "here": "CuCl₂(001)"}, {"series": "On CuCl₂(001), one Cu atom takes 1 of a neutral base", "what_changes": "the ligand", "here": "py"}, {"series": "On CuCl₂(001), one Cu atom takes one py after another", "what_changes": "their number", "here": 1}], "method": {"slab": "The slab was cut from the crystal, at r²SCAN+rVV10's lattice, as a stoichiometric and nonpolar one whose ending the learned potential PET-MAD chose. Both its sides were relaxed in r²SCAN+rVV10 before its lowest atoms were held. Its ions start in high spin, all parallel. The searches for lower electronic states keep that order, and no Hubbard U is used. For this record DFT relaxed all but the 30 held atoms of the slab's 90 (Cu₃₀Cl₆₀), in a periodic cell of 13.04 by 13.04 Å at 101° (1.67 nm²) that is 27.5 Å high.", "dft": "Plane-wave PAW DFT in our DFT code, with a cutoff of 570 eV (around which the plane waves fade out), the Γ point alone, Gaussian smearing of 0.02 eV and a dipole correction. Each gas is one molecule in a box, at the same cutoff. Structures were converged on r²SCAN+rVV10's own forces, to 0.03 eV/Å unless a doubt says otherwise, by our optimiser, in which a learned potential only chooses the next point. Each energy is then a single point with a search for lower electronic states, magnetic ones included. The values in HSE06-D3(BJ), rev-vdW-DF2 and RPBE are such single points on r²SCAN+rVV10's structures, and not those methods' own minima or saddles. RPBE has no dispersion term, so can put a state that dispersion binds, as it does a large adsorbed molecule, far too high.", "search": "Each changed surface was searched with the potential PET-MAD-S 1.6, learned from r²SCAN without spin, with D3(BJ) added, in 144 to 480 relaxations from random starts, short hot dynamics, ligands placed anew and hops of anions. The lowest forms were then annealed and ranked again by a second learned potential, for further starts. Only forms in which every ligand is whole and bonded to the reacting atom, and no other metal atom has moved by over 1.6 Å, were counted. Those counts include a deeper search, from new starts and with more moves of anions, for the surface without its Cu atom and 2 Cl. The vacancy was also searched without the limit on moves, which gained 0.1 eV at most. Molecules' shapes and spins were searched with the learned potential OrbMol-v2. DFT relaxed the lowest one or few of each, and its own lowest is given. A lower form may exist.", "crystal": "The bulk crystal is CuCl₂ in the space group C2/m, relaxed in r²SCAN+rVV10, with a 7×7×4 mesh of k-points. It starts as a ferromagnet, and its largest moment in μB ends at 0.7 in HSE06-D3(BJ), 0.5 in RPBE, 0.5 in rev-vdW-DF2 and 0.6 in r²SCAN+rVV10."}, "known_errors": ["This sort of step hasn't been checked against measurements on surfaces.", "A search with twice the effort and another seed led DFT to a form of one of the changed surfaces over 0.1 eV lower in 11 of 46 repeated cases (by up to 1.33 eV). Those repeats were made without any deeper search. On halides, slabs with 1.5 to 2.1 times the atoms changed 12 cases' energies by 0.076 eV on average (2.1% of their mean size), and by at most 0.22. VASP, on the same structures and where it found the same total moments, changed 26 cases' energies by 0.035 eV on average (1.3% of their mean size), and by at most 0.18. A finer k-mesh changed 24 cases' energies by 0.007 eV on average (0.2% of their mean size), and by at most 0.08.", "With two or more ligands on the atom, one search alone can miss a far lower form. ", "Molecules and crystals passed our check of the changes between like cases, against measured or tabulated enthalpies, which include the vibrations that these energies lack. r²SCAN+rVV10's mean errors, with their shares of the enthalpies' mean size, were 0.17 eV (5%) for 19 sublimations of halides, 0.10 eV (9%) for 13 gaseous dimers and adducts, 0.31 eV (33%) for 9 gas reactions that each exchange two to four F for Cl (half of it from InF₃ alone) and 0.33 eV (35%) for 4 reactions that form gaseous acetylacetonates. In the first two groups its values mostly lie above the enthalpies. On r²SCAN+rVV10's structures the four shares were 4, 8, 50 and 52% in HSE06-D3(BJ); 11, 10, 39 and 46% in rev-vdW-DF2; 43, 42, 41 and 53% in RPBE; 4, 5, 35 and 24% in ωB97M-V.", "Energies are electronic ones, extrapolated to no smearing, with no zero-point, thermal or entropy terms and no spin–orbit coupling. They hold for this slab and coverage, and the slab's size wasn't varied for this case.", "These are differences between minima. No barrier was calculated, nor any decomposition of the ligands, and each gas is the one written molecule, though some would condense or form larger ones."], "values": [{"quantity": "energy to take up the last ligand", "definition": "[the starting surface] + pyridine → [the surface with 1 py on its Cu atom]", "eV": {"r²SCAN+rVV10": -0.33, "HSE06-D3(BJ)": -0.26, "rev-vdW-DF2": -0.33, "RPBE": 0.25}, "agreement": "The 3 methods with dispersion agree on the sign, and span 0.07 eV, or 21% of r²SCAN+rVV10's value. RPBE, without dispersion, has the opposite sign to r²SCAN+rVV10."}, {"quantity": "energy for the atom to leave with its ligands", "definition": "[the surface with 1 py on its Cu atom] → [the surface without its Cu atom and 2 Cl] + CuCl₂(py)", "eV": {"r²SCAN+rVV10": 2.39, "HSE06-D3(BJ)": 2.42, "rev-vdW-DF2": 1.91, "RPBE": 0.12}, "agreement": "The 3 methods with dispersion agree on the sign, and span 0.51 eV, or 21% of r²SCAN+rVV10's value. RPBE, without dispersion, has the same sign as r²SCAN+rVV10."}, {"quantity": "energy for the atom to leave as its plain halide", "definition": "[the starting surface] → [the surface without its Cu atom and 2 Cl] + CuCl₂", "eV": {"r²SCAN+rVV10": 3.57, "HSE06-D3(BJ)": 3.71, "rev-vdW-DF2": 2.79, "RPBE": 1.26}, "agreement": "The 3 methods with dispersion agree on the sign, and span 0.92 eV, or 26% of r²SCAN+rVV10's value. RPBE, without dispersion, has the same sign as r²SCAN+rVV10."}, {"quantity": "energy of the whole removal from this site", "definition": "[the starting surface] + pyridine → [the surface without its Cu atom and 2 Cl] + CuCl₂(py)", "eV": {"r²SCAN+rVV10": 2.06, "HSE06-D3(BJ)": 2.16, "rev-vdW-DF2": 1.57, "RPBE": 0.37}, "agreement": "The 3 methods with dispersion agree on the sign, and span 0.59 eV, or 29% of r²SCAN+rVV10's value. RPBE, without dispersion, has the same sign as r²SCAN+rVV10."}, {"quantity": "energy of the whole removal from the bulk crystal", "definition": "[one Cu atom's share of the bulk crystal] + pyridine → CuCl₂(py)", "eV": {"r²SCAN+rVV10": 0.5, "HSE06-D3(BJ)": 0.57, "rev-vdW-DF2": 0.35, "RPBE": -0.36}, "agreement": "The 3 methods with dispersion agree on the sign, and span 0.22 eV, or 44% of r²SCAN+rVV10's value. RPBE, without dispersion, has the opposite sign to r²SCAN+rVV10."}], "notes": ["In 4 of the slabs the program warned of a lower magnetic state than the order that is kept.", "In the search for the surface with 1 py on its Cu atom, the learned potential met a form 0.34 eV below its own lowest, in which a ligand was no longer bonded to the reacting atom, and which DFT didn't calculate. That form was passed over, so the state may be metastable.", "In RPBE and rev-vdW-DF2 a slab has next to no gap where r²SCAN+rVV10 gives it one, so those values are less sure.", "HSE06-D3(BJ)'s values are less sure, since the program warned of the surface without its Cu atom and 2 Cl (lower energy magnetic state).", "rev-vdW-DF2's values are less sure, since the program warned of the starting surface, the surface with 1 py on its Cu atom, the surface without its Cu atom and 2 Cl and CuCl₂ (lower energy magnetic state, fractionally occupied shell).", "RPBE's values are less sure, since the program warned of the starting surface, the surface with 1 py on its Cu atom, the surface without its Cu atom and 2 Cl and CuCl₂ (lower energy magnetic state, changed orbitals)."], "states": {"about": "All of these are r²SCAN+rVV10's, unless a key names another method. An atom's number is its place in the cell, and a bonded neighbour is any atom within about 1.3 times the sum of the covalent radii. Atoms' moments are Hirshfeld's. A slab's gap and edges are those of the whole thin slab at its k-points, surface states and underside included, so they aren't the material's own. Where a molecule has no bound empty level, its LUMO is a state of its box. The dipole is the whole cell's, and is positive where its positive end is on top. Numbers differ from state to state. Positions are those of the reacting atom, its ligands and their bonded neighbours, or of the atoms around a vacancy, with the vacuum along +z.", "each": [{"state": "the starting surface", "formula": "Cu₃₀Cl₆₀", "bonded_neighbours_Å": {"Cu22": "Cl46 2.28, Cl54 2.28, Cl73 2.28, Cl81 2.28"}, "bonds_that_tie_it_to_the_surface_Å": {"Cu22": [2.28, 2.28, 2.28, 2.28]}, "bader_charges_e": {"Cu22": 1.01}, "moments_muB": {"cell": 30.0, "Cu22": 0.58, "sizes on the other Cu": "0.58 to 0.58"}, "gap_eV": {"r²SCAN+rVV10": 0.87, "HSE06-D3(BJ)": 2.53}, "band_edges_from_the_vacuum_eV": {"r²SCAN+rVV10": {"highest_filled": -7.12, "lowest_empty": -6.25}, "HSE06-D3(BJ)": {"highest_filled": -7.99, "lowest_empty": -5.46}}, "dipole_e_Å": 0.0, "positions_Å": "Cu22 5.84 7.99 13.11; Cl46 7.50 8.77 11.75; Cl54 5.40 6.21 11.75; Cl73 6.27 9.77 14.47; Cl81 4.18 7.21 14.47"}, {"state": "the surface with 1 py on its Cu atom", "formula": "Cu₃₀C₅H₅NCl₆₀", "other_starts_relaxed_by_dft_lie_higher_by_eV": [0.0, 0.05, 0.32], "bonded_neighbours_Å": {"Cu22": "N91 2.00, Cl81 2.28, Cl54 2.33, Cl55 2.36, Cl73 2.46"}, "bonds_that_tie_it_to_the_surface_Å": {"Cu22": [2.28, 2.33, 2.36, 2.46]}, "ligands'_bonds_to_metal_atoms_Å": ["py: N91–Cu22 2.00"], "rise_from_its_starting_place_Å": 1.51, "bader_charges_e": {"Cu22": 1.03, "N91": -1.3, "sum over the ligands": 0.2}, "moments_muB": {"cell": 30.0, "Cu22": 0.6, "sizes on the other Cu": "0.57 to 0.60"}, "gap_eV": {"r²SCAN+rVV10": 0.63, "HSE06-D3(BJ)": 2.31}, "band_edges_from_the_vacuum_eV": {"r²SCAN+rVV10": {"highest_filled": -5.65, "lowest_empty": -5.02}, "HSE06-D3(BJ)": {"highest_filled": -6.51, "lowest_empty": -4.2}}, "dipole_e_Å": 1.36, "positions_Å": "Cu22 5.87 7.32 14.62; Cl54 5.38 6.49 12.50; Cl55 7.99 6.28 14.55; Cl73 6.18 9.75 14.32; Cl81 3.62 7.24 14.95; N91 6.20 7.42 16.59; C92 7.08 8.28 17.10; C93 7.42 8.26 18.45; C94 6.83 7.32 19.27; C95 5.93 6.42 18.73; C96 5.63 6.50 17.38; H97 7.52 8.99 16.41; H98 8.14 8.98 18.82; H99 7.08 7.28 20.33; H100 5.45 5.66 19.33; H101 4.93 5.82 16.91"}, {"state": "pyridine", "formula": "C₅H₅N", "bader_charges_e": {"N1": -1.24}}, {"state": "the surface without its Cu atom and 2 Cl", "formula": "Cu₂₉Cl₅₈", "other_starts_relaxed_by_dft_lie_higher_by_eV": [0.18, 0.59], "bonded_neighbours_Å": {"Cl53": "Cu24 2.13, Cu10 2.65", "Cl45": "Cu18 2.13, Cu6 2.65", "Cu24": "Cl53 2.13, Cl84 2.23, Cl61 2.26, Cl81 2.55", "Cu18": "Cl45 2.13, Cl69 2.23, Cl39 2.26, Cl70 2.55", "Cu10": "Cl54 2.27, Cl51 2.28, Cl62 2.29, Cl59 2.32, Cl53 2.65", "Cu6": "Cl54 2.27, Cl51 2.28, Cl46 2.29, Cl43 2.32, Cl45 2.65"}, "moments_muB": {"cell": 29.0, "sizes on the other Cu": "0.57 to 0.59"}, "gap_eV": {"r²SCAN+rVV10": 0.5, "HSE06-D3(BJ)": 2.05}, "dipole_e_Å": 0.07, "positions_Å": "Cu6 9.26 7.32 13.03; Cu10 7.19 4.78 13.03; Cu18 7.91 10.75 12.78; Cu24 3.55 5.42 12.78; Cl45 7.45 8.87 11.88; Cl53 5.30 6.25 11.88"}, {"state": "CuCl₂(py)", "formula": "CuC₅H₅NCl₂", "bonded_neighbours_Å": {"Cu1": "N4 1.94, Cl3 2.11, Cl2 2.11"}, "bader_charges_e": {"Cu1": 0.98, "Cl2": -0.6, "Cl3": -0.6, "N4": -1.29}, "moments_muB": {"molecule": 1.0, "Cu1": 0.62, "Cl2": 0.12, "Cl3": 0.12}, "homo_lumo_gap_eV": {"r²SCAN+rVV10": 1.27, "HSE06-D3(BJ)": 3.1}, "positions_Å": "Cu1 8.33 7.99 8.22; Cl2 8.65 8.87 6.33; Cl3 8.15 6.21 9.34; N4 8.10 9.46 9.48; C5 7.75 9.21 10.75; C6 7.58 10.23 11.67; C7 7.77 11.54 11.26; C8 8.13 11.79 9.95; C9 8.29 10.73 9.08; H10 7.62 8.17 11.01; H11 7.30 9.99 12.68; H12 7.65 12.36 11.96; H13 8.29 12.80 9.58; H14 8.56 10.86 8.04"}, {"state": "CuCl₂", "formula": "CuCl₂", "bonded_neighbours_Å": {"Cu1": "Cl2 2.03, Cl3 2.03"}, "bader_charges_e": {"Cu1": 0.87, "Cl3": -0.43}, "moments_muB": {"molecule": 1.0, "Cu1": 0.49, "Cl2": 0.26, "Cl3": 0.26}}]}, "run_times": ["r²SCAN+rVV10 relaxation in our DFT code, with the learned potential PET-MAD choosing the steps, 12 runs (87 to 101 atoms): 189 to 1,232 s each on 16 vCPUs (AMD EPYC, Intel Xeon).", "r²SCAN+rVV10 single point in our DFT code, with a search for lower electronic states, 12 runs (87 to 101 atoms): 120 to 458 s each on 16 vCPUs (AMD EPYC).", "search for low forms with the learned potential PET-MAD and D3(BJ), 5 runs (87 to 101 atoms): 1,234 to 1,837 s each on 16 vCPUs (AMD EPYC).", "search for low forms with the learned potential PET-MAD and D3(BJ) (90 atoms): 885 s on 32 vCPUs (Intel Xeon).", "rev-vdW-DF2 single point in our DFT code, with a search for lower electronic states, 4 runs (87 to 101 atoms): 92 to 325 s each on 16 vCPUs (AMD EPYC).", "RPBE single point in our DFT code, with a search for lower electronic states, 4 runs (87 to 101 atoms): 75 to 193 s each on 16 vCPUs (AMD EPYC).", "HSE06-D3(BJ) single point in our DFT code, with a search for lower electronic states, 4 runs (87 to 101 atoms): 19 to 26 s each on one H200.", "anneals by molecular dynamics, and relaxations with a learned potential, and not DFT, 3 runs (87 to 101 atoms): 73 to 106 s each on one shared H100.", "search for a molecule's low forms with the learned potential OrbMol-v2, 3 runs (3 to 14 atoms): 11 to 45 s each on 8 vCPUs (AMD EPYC, Intel Xeon).", "r²SCAN+rVV10 relaxation of a molecule in our DFT code, with the learned potential OrbMol-v2 choosing the steps, 3 runs (3 to 14 atoms): 60 to 208 s each on 16 vCPUs (AMD EPYC).", "r²SCAN+rVV10 single point of a molecule in our DFT code, with a search for lower electronic states, 2 runs (3 to 11 atoms): 74 to 78 s each on 8 vCPUs (AMD EPYC).", "rev-vdW-DF2 single point of a molecule in our DFT code, with a search for lower electronic states, 2 runs (3 to 11 atoms): 30 to 66 s each on 8 vCPUs (AMD EPYC).", "RPBE single point of a molecule in our DFT code, with a search for lower electronic states, 2 runs (3 to 11 atoms): 16 to 74 s each on 8 vCPUs (AMD EPYC).", "HSE06-D3(BJ) single point of a molecule in our DFT code, with a search for lower electronic states (11 atoms): 37 s on 8 vCPUs (AMD EPYC).", "ωB97M-V single point of a molecule in our DFT code, with a search for lower electronic states (11 atoms): 92 s on 8 vCPUs (AMD EPYC).", "r²SCAN+rVV10 single point of a molecule in our DFT code, with a search for lower electronic states (14 atoms): 117 s on 16 vCPUs (AMD EPYC).", "rev-vdW-DF2 single point of a molecule in our DFT code, with a search for lower electronic states (14 atoms): 58 s on 16 vCPUs (Intel Xeon).", "RPBE single point of a molecule in our DFT code, with a search for lower electronic states (14 atoms): 30 s on 16 vCPUs (Intel Xeon).", "HSE06-D3(BJ) single point of a molecule in our DFT code, with a search for lower electronic states, 2 runs (3 to 14 atoms): 13 to 17 s each on one H200.", "ωB97M-V single point of a molecule in our DFT code, with a search for lower electronic states, 2 runs (3 to 14 atoms): 19 to 23 s each on one H200.", "r²SCAN+rVV10 single point of the bulk crystal in our DFT code, with a search for lower electronic states (3 atoms): 8 s on 16 vCPUs (AMD EPYC).", "rev-vdW-DF2 single point of the bulk crystal in our DFT code, with a search for lower electronic states (3 atoms): 7 s on 16 vCPUs (AMD EPYC).", "RPBE single point of the bulk crystal in our DFT code, with a search for lower electronic states (3 atoms): 7 s on 16 vCPUs (AMD EPYC).", "HSE06-D3(BJ) single point of the bulk crystal in our DFT code, with a search for lower electronic states (3 atoms): 12 s on one H100."]}